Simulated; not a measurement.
{"formula": "SrSe", "space_group": "Fm-3m", "property": "point defect", "of": {"defect": "O on Se's site"}, "method": {"name": "HSE06 supercell at one k-point, with the atoms held where r²SCAN+rVV10 left them after a search in PBEsol, and corrected for its size", "program": "VASP 6.6.1, with our DFT code for the band gap and the permittivities, and pydefect 0.10.1 for the correction"}, "notes": ["Charges from +2 to −2 were calculated, in a supercell of 54 atoms whose images lie 13.2 Å apart. There, at one mean-value k-point, away from Γ, VASP relaxed 18 defect structures with PBEsol, and then, with r²SCAN+rVV10, the best at each charge that the defect held. A relaxation stops, often at its first step in the second functional, once it is predicted to gain under 4 meV more in the first or 8 meV in the second, and that gain is counted. One that runs out of steps may have up to 50 meV left. The size correction (after Kumagai and Oba) uses a static permittivity of 10.2.", "The remaining notes are on the crystal's structure and ground state.", "The gap in r²SCAN+rVV10 is typically 20 to 30% too narrow, by our tests."], "caution": "Some of these results are doubtful; see the notes after them.", "values": {"host_band_gap_eV": 3.06, "stable_charges": [2, 0], "further_charges_may_be_stable": true, "transition_levels": [{"charges": "+2/0", "above_valence_band_eV": 0.06, "below_conduction_band_eV": 3.01}]}, "structure": {"cell": {"a": 6.243}, "sites": [["Sr", "4a", 0, 0, 0], ["Se", "4b", 0.5, 0.5, 0.5]], "relaxed_in": "r²SCAN+rVV10", "starting_structure": "a measured one from the Crystallography Open Database"}, "ground_state": {"method": "r²SCAN+rVV10", "program": "our DFT code", "energy_above_hull_meV_per_atom": 0, "magnetic_order": "none"}, "notes_on_the_results": {"notes": ["VASP then ran HSE06 on two of the defect's structures and on the perfect cell, with the atoms held. Those are the states that were stable in r²SCAN or might become so, and the hybrid hasn't tested any other charge. The valence-band top is the perfect cell's highest level, moved by r²SCAN's step from its k-point to the true top, and the gap of 3.1 eV is HSE06's by our DFT code.", "As the Fermi level rises through the gap, the defect's charge goes from +2 to 0. (+2/0) lies 0.06 eV above the valence-band top and 3.01 eV below the conduction-band bottom. It takes more than one electron at once, and there the charge +1 lies at most 0.06 eV higher (which is what a free hole adds to the charge of 0), so the size of any negative U isn't known. No negative state was found to be stable in the gap.", "Counting from the valence-band top, the study from r²SCAN+rVV10's energies, in the same gap, has no level in the gap.", "At a charge of 0, it has 3 Sr at 2.47 Å, where Se had 6 Sr at 3.12 Å (of which 3 Sr are now 3.52 to 3.55 Å away), and lies 0.6 Å off the site. At a charge of +2, it has 1 Se at 1.85 Å and 2 Sr at 2.39 Å, where Se had 6 Sr at 3.12 Å (of which 4 Sr are now 4.07 to 5.42 Å away), and lies 2.5 Å off the site.", "That near the valence-band top, and at so high a charge, (+2/0) may not lie in the gap at all, given the error of the correction for the cell's size.", "At a charge of +2 it has moved so far that it is really an interstitial beside a vacancy. An electron that might trap itself beside it wasn't sought. Only the nearest neighbours are listed, so longer bonds may be left out.", "HSE06 often makes so wide a gap too narrow, by a few tenths of an eV or, in the widest, by over 2 eV, so levels may lie further from one edge or both than is given, and one just inside the true gap may be missed."], "on_the_method": {"known_error": "This sort of defect wasn't checked systematically, but donors' levels deeper than 0.1 eV were 0.3 eV from measured ones on average, and anion vacancies' 0.5 eV."}}, "run_times": {"this_property": ["Our DFT code, r²SCAN single point, 2 runs (2 atoms): 4 s (5×5×5 k-mesh) and 5 s (9×9×9 k-mesh) on 4 vCPUs (AMD EPYC).", "Our DFT code, r²SCAN single point with band energies, 2 runs (2 atoms, 5×5×5 k-mesh): 3 s (bands at 6 k-points) and 5 s (bands at 46 k-points) on 4 vCPUs (AMD EPYC).", "Our DFT code, HSE06 single point with band energies (2 atoms, 5×5×5 k-mesh, bands at 1 k-point): 9 s on 16 vCPUs (Intel Xeon).", "Our DFT code, r²SCAN single point with band energies (2 atoms, 7×7×7 k-mesh, bands at 4 k-points): 6 s on 4 vCPUs (Intel Xeon).", "Our DFT code, r²SCAN DFPT Γ-point phonons, permittivity and Born charges with their ground state (2 atoms, 5×5×5 k-mesh, further k-points of its own for the field's response): 25 s on 4 vCPUs (Intel Xeon).", "pydefect, finite-size charge corrections, 24 runs: 2 to 5 s each on 4 vCPUs (AMD EPYC), summing to 61 s.", "Its runs, timed or not, include those on the perfect crystal, and the semilocal search for the defect's structures."]}}